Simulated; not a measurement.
{"formula": "InGaMoO6", "space_group": "P4_2nm", "property": "orbital make-up of the electronic states", "method": {"name": "r²SCAN, with Löwdin's projections of the states", "program": "our DFT code", "known_error": "In our tests on 61 crystals, our DFT code and VASP agreed within 0.05 eV on a centre and 1 point on a share nine times in ten, but another choice of orbitals often changes a share by 10 to 60% of itself, and typically moves a centre by 0.1 eV, or by 0.3 for an early metal's d and 0.7 for a metal's p."}, "notes": ["Our DFT code projects the states on free atoms' orbitals, made orthogonal by Löwdin's method, and our own script averages over energy, so counts and shares are approximate.", "A shell's centre is the mean energy of the middle 80% of its filled states, over all its element's atoms, and its marks are the means around their 10% and 90% points. Its count includes its share of the bonds, so a formally empty shell has one too.", "What a shell has below the lowest energy that is counted, as in the 2s bands of N, O and F, is left out, so its count can be short.", "Energies are from the valence-band top, and states are counted down to −12 eV, or −17 for In 5s and Ga 4s. A shell may have gaps between its marks, so its centre is a mean and needn't be a level. Weight in a distant band can pull a mark far out, and the centre too.", "The shares of the highest filled and the lowest empty state are means over any states that are degenerate with them. Those within 0.3 eV can differ, since a flatter band nearby can outweigh that state.", "The rest of the states lies in shells that aren't named, such as most elements' outer s, or in no orbital, as between the atoms. Most metals' empty p shells aren't projected on, so their neighbours' counts and shares take in part of that weight.", "These states are calculated without spin–orbit coupling, which would split In 5p.", "The remaining notes are on the crystal's structure and ground state.", "The gap in r²SCAN is typically 20 to 30% too narrow, by our tests."], "structure": {"cell": {"a": 4.695, "c": 9.202}, "sites": [["In", "2a", 0, 0, 0], ["Ga", "2a", 0, 0, 0.3291], ["Mo", "2a", 0, 0, 0.6673], ["O", "4c", 0.1814, 0.1814, 0.4991], ["O", "4c", 0.204, 0.204, 0.8079], ["O", "4c", 0.2099, 0.2099, 0.1751]], "relaxed_in": "r²SCAN", "starting_structure": "a calculated one from the Alexandria database"}, "values": {"filled_shells": {"In 5s": {"electrons_per_atom": 0.5, "centre_eV": -5.38, "lower_mark_eV": -6.9, "upper_mark_eV": -2.5}, "In 5p": {"electrons_per_atom": 0.6, "centre_eV": -3.75, "lower_mark_eV": -5.9, "upper_mark_eV": -1.6}, "Ga 4s": {"electrons_per_atom": 0.5, "centre_eV": -6.22, "lower_mark_eV": -7.1, "upper_mark_eV": -3.4}, "Ga 4p": {"electrons_per_atom": 0.7, "centre_eV": -4.21, "lower_mark_eV": -6.0, "upper_mark_eV": -2.0}, "Mo 4d": {"electrons_per_atom": 3.3, "centre_eV": -4.59, "lower_mark_eV": -6.4, "upper_mark_eV": -2.5}, "O 2p": {"electrons_per_atom": 4.8, "centre_eV": -2.68, "lower_mark_eV": -5.7, "upper_mark_eV": -0.8}}, "shares_within_0.3_eV_of_the_valence_band_top_percent": {"O 2p": 99, "the rest": 1}, "shares_within_0.3_eV_of_the_conduction_band_bottom_percent": {"Mo 4d": 66, "O 2p": 16, "In 5s": 10, "Ga 4s": 4, "In 5p": 1, "the rest": 3}, "shares_of_the_highest_filled_state_percent": {"O 2p": 100}, "shares_of_the_lowest_empty_state_percent": {"Mo 4d": 67, "In 5s": 12, "O 2p": 12, "Ga 4s": 5, "the rest": 3}}, "ground_state": {"method": "r²SCAN", "program": "our DFT code", "energy_above_hull_meV_per_atom": 91, "magnetic_order": "none"}, "run_times": {"this_property": ["Our DFT code, r²SCAN single point with density of states (18 atoms, 108 k-points, 864-point k-mesh for the density of states): 21 s on 16 vCPUs (AMD EPYC)."]}}